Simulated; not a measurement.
{"formula": "LaPdAuIn", "space_group": "R3m", "property": "Bader charges", "method": {"name": "r²SCAN, with Bader's analysis of the density", "program": "our DFT code", "known_error": "In our tests on over 100 crystals, our DFT code's and VASP's mean charges of an element differed by 0.01 e in the median, and by about 0.3 e at most, in perchlorates, where our DFT code's match a calculation with all the electrons."}, "notes": ["A Bader charge is not an oxidation state: in a salt it's usually smaller, and in an alloy it also counts how the atoms share the space.", "Our own script averages the atoms' charges, and gives any maximum of the density on a bond between two like atoms of a non-metal or metalloid to those atoms.", "Electrons between the atoms, as in an electride, count as an atom's unless the density has a maximum there.", "The values leave out spin–orbit coupling."], "values": {"mean_charges_e": {"La": 1.6, "Pd": -0.84, "Au": -1.08, "In": 0.31}, "mean_basin_volumes_Å3": {"La": 21.9, "Pd": 22.9, "Au": 26.9, "In": 21.1}}, "structure": {"cell": {"a": 4.751, "c": 14.229}, "sites": [["La", "3a", 0, 0, 0], ["Pd", "3a", 0, 0, 0.2071], ["Au", "3a", 0, 0, 0.7791], ["In", "3a", 0, 0, 0.5183]], "relaxed_in": "r²SCAN", "starting_structure": "a calculated one from the Alexandria database"}, "ground_state": {"method": "r²SCAN", "program": "our DFT code", "energy_above_hull_meV_per_atom": 44, "magnetic_order": "none"}, "run_times": {"this_property": ["Our DFT code, r²SCAN single point with Bader charges (4 atoms, 14×14×14 k-mesh): 40 s on 4 vCPUs (AMD EPYC)."]}}